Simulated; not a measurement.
{"reaction": "InCl2(OEt) → InCl(OEt) + Cl", "what": "Loss of Cl from dichloro(ethoxo)indium as a radical, in the gas", "ligands": {"OEt": "ethoxo"}, "about": "Each species is calculated as one uncharged molecule in vacuum, in its lowest form found, whatever its form in a real solid, liquid or vapour. Molecules are chosen to fill series, and some have never been made.", "series": ["Loss of Cl from MCl2(OEt) as a radical, in the gas", "Loss of X from In(OEt)X2 as a radical, in the gas", "Loss of Cl from InCl2Z as a radical, in the gas"], "method": {"program": "The DFT code, in Gaussian basis sets, with all electrons and scalar relativity (X2C).", "structures": "Shapes, conformers and spins were searched with the learned potential OrbMol-v2. The lowest few of each spin were then relaxed in PBE0-D3(BJ), which also gave the harmonic vibrations. That used x2c-TZVPPall on C and H, and the energies' basis on other atoms.", "energies": "Single points on those structures, each with a search for lower electronic states, in x2c-TZVPPall (quadruple zeta from K on) with added diffuse functions, and with no counterpoise correction. Open shells are unrestricted, and so is a singlet where that lowers it. Each species has the spin that is lowest in ωB97M-V, which is the main method. ωB97M(2) is a double hybrid.", "CCSD(T)": "On restricted Hartree–Fock orbitals, in x2c-TZVPPall, plus MP2's change on going to x2c-QZVPPall with added diffuse functions. Hf to Hg instead have cc-pwCVTZ-PP and cc-pwCVQZ-PP, with core potentials. The valence is correlated, with any shells just under it, and the rest is frozen. It isn't extrapolated to a complete basis.", "thermal_terms": "An ideal gas at 1 bar, of rigid rotors with PBE0-D3(BJ)'s unscaled harmonic vibrations. The entropy of modes under about 100 cm⁻¹ is damped by Grimme's formula. Only one conformer counts, so entropies and free energies of floppy molecules are rough. All the methods share these terms, and the spin–orbit shift.", "charges_and_bond_orders": "Intrinsic charges and spin populations come from the DFT code's own form of intrinsic atomic orbitals, and bond orders are Wiberg–Mayer indices in similar orbitals.", "spin_orbit_coupling": "Its shift is that of self-consistent two-component PBE0, in a triple-zeta basis with spin–orbit core potentials on heavy atoms. A light degenerate radical has its first-order lowering instead, and a free F, Cl or Br atom has its hydride's shift plus that lowering (an atom's from the DFT code's built-in PBE atom)."}, "check_against_measurements": "This reaction counts as unchecked, as the check had too few cases like it. On 36 measured main-group bond enthalpies (nearly all to H, halogens or alkyls, and none of them to Ga or In), ωB97M-V is off by a mean of 10 kJ/mol (3.1%), and passes the marks that were set beforehand.", "check_of_the_search": "Of 139 random reactions that were searched again, with 2.5 times the effort and other random starts, 0 of 263 species and 2 of 32 saddles came out over 4 kJ/mol lower. The largest fall in a barrier was 41 kJ/mol (13%). The reaction enthalpies moved by a mean of 0.1 kJ/mol (0.04%). That leaves out 1 whose repeat hadn't ended.", "products_less_reactants": {"enthalpy_at_298_K_kJ_per_mol": {"ωB97M-V": 367.3, "PBE0-D3(BJ)": 355.2, "r²SCAN-D4": 353.8, "ωB97M(2)": 365.5, "CCSD(T)": 359.9}, "agreement": "The 5 values agree on its sign. They span 14 kJ/mol, or 4% of ωB97M-V's.", "its_parts_kJ_per_mol": {"ωB97M-V electronic energy": 374.1, "spin–orbit shift": -3.6, "PBE0-D3(BJ) zero-point energy": -5.1, "heating to 298 K": 2.0}, "PBE0-D3(BJ)_entropy_at_298_K_J_per_mol_K": 135, "ωB97M-V_Gibbs_energy_at_1_bar_kJ_per_mol": {"298 K": 327, "500 K": 299, "700 K": 270}, "D3(BJ)_dispersion's_part_of_PBE0's_value_kJ_per_mol": 5.7}, "the_broken_bond_in_PBE0-D3(BJ)": {"ligand": "Cl", "distances_Å": {"In–Cl": 2.312}, "bond_order": 0.89, "relaxed_force_constant_N_per_m": 213, "ligand's_intrinsic_charge_e": -0.37, "ligand's_Bader_charge_e": -0.57, "electronic_energy_to_part_the_unrelaxed_fragments_kJ_per_mol": 368, "their_relaxation_afterwards_kJ_per_mol": {"the rest": -7, "the ligand": 0}}, "ceilings_on_the_rate": {"method": "A rough ceiling, as no path was searched: the equilibrium constant, times the rate at which the two products would rejoin if every collision of hard spheres 5 Å across did so, and at most kT/h. A barrier to rejoining, a change of spin or the need to line up makes the real rate lower, perhaps by powers of ten. It's the forward rate alone, in the high-pressure limit, so a small molecule at a reactor's pressure can be far slower, and a surface far faster. The rates aren't checked against measurements, and an error of 10 kJ/mol changes one 8-fold at 300 °C. The methods share their entropies, whose error can be tenfold too, and isn't in the spread.", "200 °C": {"log10_of_the_rate_per_s": {"ωB97M-V": -23.5, "PBE0-D3(BJ)": -22.2, "r²SCAN-D4": -22.1, "ωB97M(2)": -23.3, "CCSD(T)": -22.7}, "spread_across_methods_in_powers_of_ten": 1.5, "in_ωB97M-V": {"set_by": "the products' parting", "ΔH_kJ_per_mol": 367, "log10_of_the_prefactor_of_exp(−ΔH/RT)_per_s": 17.0}}, "300 °C": {"log10_of_the_rate_per_s": {"ωB97M-V": -16.5, "PBE0-D3(BJ)": -15.4, "r²SCAN-D4": -15.2, "ωB97M(2)": -16.3, "CCSD(T)": -15.8}, "spread_across_methods_in_powers_of_ten": 1.2, "in_ωB97M-V": {"set_by": "the products' parting", "ΔH_kJ_per_mol": 367, "log10_of_the_prefactor_of_exp(−ΔH/RT)_per_s": 17.0}}, "400 °C": {"log10_of_the_rate_per_s": {"ωB97M-V": -11.5, "PBE0-D3(BJ)": -10.6, "r²SCAN-D4": -10.4, "ωB97M(2)": -11.4, "CCSD(T)": -10.9}, "spread_across_methods_in_powers_of_ten": 1.0, "in_ωB97M-V": {"set_by": "the products' parting", "ΔH_kJ_per_mol": 367, "log10_of_the_prefactor_of_exp(−ΔH/RT)_per_s": 17.0}}}, "species": [{"species": "InCl2(OEt)", "name": "dichloro(ethoxo)indium", "formula": "C2H5Cl2InO", "spin": "singlet", "starts_relaxed": {"by the learned potential": 32, "by DFT, until clearly higher": 2}, "in_PBE0-D3(BJ)": {"bonds_to_the_centre": [{"ligand": "Cl", "count": 1, "distances_Å": {"In–Cl": 2.294}, "bond_order": 0.94, "relaxed_force_constant_N_per_m": 230, "ligand's_intrinsic_charge_e": -0.34}, {"ligand": "Cl", "count": 1, "distances_Å": {"In–Cl": 2.312}, "bond_order": 0.89, "relaxed_force_constant_N_per_m": 213, "ligand's_intrinsic_charge_e": -0.37}, {"ligand": "OEt", "count": 1, "distances_Å": {"In–O": 1.961}, "bond_order": 0.8, "relaxed_force_constant_N_per_m": 311, "ligand's_intrinsic_charge_e": -0.42}], "angles_degrees": {"Cl–In–Cl": [120], "Cl–In–O": [119, 120]}, "centre's_charge_e": {"intrinsic": 1.13, "Bader": 1.69}, "dipole_moment_D": 1.85, "highest_filled_level_eV": -8.25, "orbital_gap_eV": 5.77, "zero_point_energy_kJ_per_mol": 189.0, "entropy_at_298_K_J_per_mol_K": 411, "strongest_harmonic_infrared_bands_[cm⁻¹,km/mol]": [[389, 75], [560, 53], [1098, 75], [1120, 104], [3008, 53]], "atoms_Å": "In 0.000 0.000 0.000; Cl -2.088 0.870 -0.382; Cl 1.088 0.422 1.996; C 3.141 -0.375 -1.405; C 2.201 -1.539 -1.190; O 0.842 -1.171 -1.329; H 3.003 0.386 -0.629; H 2.967 0.084 -2.379; H 4.183 -0.700 -1.356; H 2.382 -2.311 -1.946; H 2.392 -1.998 -0.212"}}, {"species": "InCl(OEt)", "name": "chloro(ethoxo)indium", "formula": "C2H5ClInO", "spin": "doublet", "⟨S²⟩_in_ωB97M-V": 0.758, "starts_relaxed": {"by the learned potential": 32, "by DFT, until clearly higher": 3}, "in_PBE0-D3(BJ)": {"bonds_to_the_centre": [{"ligand": "Cl", "count": 1, "distances_Å": {"In–Cl": 2.361}, "bond_order": 0.93, "relaxed_force_constant_N_per_m": 173, "ligand's_intrinsic_charge_e": -0.38}, {"ligand": "OEt", "count": 1, "distances_Å": {"In–O": 2.015}, "bond_order": 0.85, "relaxed_force_constant_N_per_m": 212, "ligand's_intrinsic_charge_e": -0.38}], "angles_degrees": {"Cl–In–O": [113]}, "centre's_charge_e": {"intrinsic": 0.76, "Bader": 1.13}, "centre's_intrinsic_spin_population": 0.61, "dipole_moment_D": 3.73, "highest_filled_level_eV": -6.63, "orbital_gap_eV": 2.68, "zero_point_energy_kJ_per_mol": 183.8, "entropy_at_298_K_J_per_mol_K": 381, "strongest_harmonic_infrared_bands_[cm⁻¹,km/mol]": [[330, 64], [1122, 59], [1374, 51], [2994, 70], [3104, 43]], "atoms_Å": "In 0.000 0.000 0.000; Cl -1.294 -1.536 1.241; C 2.498 0.141 -2.499; C 2.868 0.075 -1.033; O 1.913 -0.584 -0.247; H 3.300 0.593 -3.087; H 2.303 -0.859 -2.891; H 1.597 0.748 -2.644; H 3.799 -0.495 -0.918; H 3.073 1.084 -0.651"}}, {"species": "Cl", "name": "chlorine atom", "formula": "Cl", "smiles": "[Cl]", "spin": "doublet", "⟨S²⟩_in_ωB97M-V": 0.752}], "run_times": ["search over shapes, conformers and spins, with the learned potential OrbMol-v2, 2 runs (10 to 11 atoms): 51 to 66 s each on 4 vCPUs (AMD EPYC).", "PBE0-D3(BJ) relaxations and vibrations, in the DFT code, 3 runs (1 to 11 atoms): 5 to 393 s each on 4 vCPUs (AMD EPYC, Intel Xeon).", "single points in four functionals, with PBE0's charges and bond orders, in the DFT code, 3 runs (1 to 11 atoms): 7 to 131 s each on 4 vCPUs (AMD EPYC, Intel Xeon).", "PBE0 single points without and with spin–orbit coupling, in the DFT code, 3 runs (2 to 11 atoms): 3 to 66 s each on 4 vCPUs (AMD EPYC).", "CCSD(T) in a triple-zeta basis, and MP2 in a quadruple-zeta one, in the DFT code, 2 runs (10 to 11 atoms): 70 to 226 s each on 16 vCPUs (AMD EPYC).", "CCSD(T) in a triple-zeta basis, and MP2 in a quadruple-zeta one, in the DFT code (1 atoms): 4 s on 4 vCPUs (AMD EPYC).", "PBE0-D3(BJ) single points of the two unrelaxed fragments, in the DFT code (10 atoms): 8 s on 4 vCPUs (AMD EPYC)."]}